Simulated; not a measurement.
{"formula": "CuC2O4·3H2O", "space_group": "Pcca", "property": "effective masses", "method": {"name": "r²SCAN+rVV10 without spin–orbit coupling or phonons, as the bare bands' conductivity masses, averaged over each edge's carriers at 300 K", "program": "The DFT code and BoltzTraP2 26.3.1"}, "notes": ["A carrier's mass is the harmonic mean over directions.", "The distance to the next band is the least at one k-point, among the states within 0.1 eV of the edge.", "The moments are held in their order, which a real crystal may have lost at 300 K. Another order, even of nearly the same energy, can halve or double a heavy mass.", "Values are capped at 50 mₑ. A heavier mass is only rough, and the interpolation's noise can make it far too light.", "Coordinates of k are in the reciprocal axes of the conventional cell.", "The remaining notes are on the crystal's structure and ground state.", "r²SCAN binds monovalent Cu in oxides too weakly against divalent Cu and the metal, by about 0.1 eV for each Cu atom in our test against measurement. So it makes Cu₂O unstable against CuO and Cu, though the real one is stable.", "Without a U, the gap in r²SCAN+rVV10 of a compound with moments on an open d shell can be several times too narrow.", "r²SCAN+rVV10 can choose the wrong magnetic order, or give one to a crystal that really has none."], "caution": "Some of these results are doubtful; see the notes after them.", "values": {"electron_mass_mₑ": "over 50", "electron_masses_by_direction_mₑ": {"along a": 25, "along b": "over 50", "along c": "over 50"}, "electron_density_of_states_mass_mₑ": 22, "effective_density_of_conduction_states_at_300_K_per_cm3": 2.6e+21, "conduction_bottom_at": "zone-boundary point k = (0.5, 0.5, 0)", "distance_to_the_next_conduction_band_of_its_spin_eV": 0.0, "hole_mass_mₑ": 46, "hole_masses_by_direction_mₑ": {"along a": 16, "along b": "over 50", "along c": "over 50"}, "hole_density_of_states_mass_mₑ": 23, "effective_density_of_valence_states_at_300_K_per_cm3": 2.7e+21, "valence_top_at": "zone-boundary point k = (0.5, 0, 0)", "distance_to_the_next_valence_band_of_its_spin_eV": 0.0}, "structure": {"cell": {"a": 9.372, "b": 6.599, "c": 9.973}, "sites": [["Cu", "4d", 0.25, 0, 0.1285], ["H", "8f", 0.0331, 0.4126, 0.1805], ["H", "8f", 0.1159, 0.3016, 0.7781], ["H", "8f", 0.2558, 0.2076, 0.358], ["C", "8f", 0.0136, 0.1032, 0.4675], ["O", "4c", 0, 0.5058, 0.25], ["O", "8f", 0.083, 0.1708, 0.1089], ["O", "8f", 0.1278, 0.1914, 0.4942], ["O", "8f", 0.1684, 0.1748, 0.7947]], "relaxed_in": "r²SCAN+rVV10", "starting_structure": "a measured one from the Crystallography Open Database"}, "ground_state": {"method": "r²SCAN+rVV10", "program": "dft", "energy_above_hull_meV_per_atom": 60, "magnetic_order": "antiferromagnetic"}, "notes_on_the_results": {"notes": ["Electrons, whose edge lies at the zone-boundary point k = (0.5, 0.5, 0): 24.6 mₑ along a, 100 along b and 1200 along c, with a harmonic mean of 58. Their density-of-states mass, with all bands and valleys, is 22.2 mₑ. Two bands of one spin meet at the edge, to within 5 meV.", "The valence band comes within 0.02 eV of its top at the zone-boundary point k = (0.5, 0.5, 0) too.", "Holes, whose edge lies at the zone-boundary point k = (0.5, 0, 0): 16.5 mₑ along a, 470 along b and 490 along c, with a harmonic mean of 46.4. Their band comes within 0.02 eV of that edge at the zone-boundary point k = (0.5, 0.5, 0), where the gap counts as direct. Their density-of-states mass, with all bands and valleys, is 22.8 mₑ. At the edge's own wavevector, the next band of its spin lies 0.01 eV lower. Among the states within 0.1 eV of the edge, that vertical distance falls to zero.", "The gap of these bands, 1.07 eV, is well under HSE06's, 3.90, but HSE06 can overstate the gaps of such compounds, so either may be the nearer.", "The remaining notes are on the crystal's structure and ground state.", "Its volume ends 9% smaller than in the measured structure from which it began. The calculation leaves out thermal and zero-point expansion."], "on_the_method": {"known_error": "We have no test on magnets or on bands as narrow as its electrons' and holes', whose masses depend strongly on the functional, and whose real carriers often hop as small polarons."}}, "run_times": {"this_property": ["r²SCAN+rVV10 single point with band energies, 5 runs (64 atoms, 72 k-points, spin-polarised): from 53 s (bands at 1 k-point) to 8.2 min (bands at 320 k-points) on 16 vCPUs (AMD EPYC), summing to 19 min.", "BoltzTraP2, band interpolation and Boltzmann transport (64 atoms, 8 bands, 51 irreducible k-points): 3 s on 4 vCPUs (AMD EPYC).", "Together these used 5.2 vCPU-hours."]}}